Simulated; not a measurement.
{"formula": "Tl3Sr2PaS6", "space_group": "C2/m", "property": "orbital make-up of the electronic states", "method": {"name": "r²SCAN+rVV10, with Löwdin's projections of the states", "program": "our DFT code", "known_error": "In our tests on 61 crystals, our DFT code and VASP agreed within 0.05 eV on a centre and 1 point on a share nine times in ten, but another choice of orbitals often changes a share by 10 to 60% of itself, and typically moves a centre by 0.1 eV, or by 0.3 for an early metal's d and 0.7 for a metal's p."}, "notes": ["Our DFT code projects the states on free atoms' orbitals, made orthogonal by Löwdin's method, and our own script averages over energy, so counts and shares are approximate.", "A shell's centre is the mean energy of the middle 80% of its filled states, over all its element's atoms, and its marks are the means around their 10% and 90% points. Its count includes its share of the bonds, so a formally empty shell has one too.", "Energies are from the valence-band top, and states are counted down to −12 eV, or −17 for Tl 6s, Tl 6p, Pa 6d and S 3p. A shell may have gaps between its marks, so its centre is a mean and needn't be a level. Weight in a distant band can pull a mark far out, and the centre too.", "In reality the 5f states of Pa are much changed by spin–orbit coupling and by correlation, which are left out, so their figures are only a rough guide.", "The shares of the highest filled and the lowest empty state are means over any states that are degenerate with them. Those within 0.3 eV can differ, since a flatter band nearby can outweigh that state.", "The rest of the states lies in shells that aren't named, such as most elements' outer s, or in no orbital, as between the atoms. Most metals' empty p shells aren't projected on, so their neighbours' counts and shares take in part of that weight.", "The empty d shell of Sr is projected on for the shares, and not for the counts.", "The d shells of Sr and Pa are wide enough to take in part of the neighbours' states, so their weight in the filled states can be too high.", "These states are calculated without spin–orbit coupling, which would split Tl 6p.", "The remaining notes are on the crystal's structure and ground state.", "Few compounds of Pa have been made, so a missing competing phase is likelier than usual.", "The gap in r²SCAN+rVV10 is typically 20 to 30% too narrow, by our tests.", "With spin–orbit coupling a gap in r²SCAN+rVV10 is usually too narrow, so it needn't be nearer the real one than the gap without."], "structure": {"cell": {"a": 7.303, "b": 12.575, "c": 7.701, "beta": 107.99}, "sites": [["Tl", "2a", 0, 0, 0], ["Tl", "4g", 0, 0.3307, 0], ["Sr", "4h", 0, 0.1659, 0.5], ["Pa", "2d", 0, 0.5, 0.5], ["S", "4i", 0.2718, 0, 0.7153], ["S", "8j", 0.2182, 0.3504, 0.7048]], "relaxed_in": "r²SCAN+rVV10", "starting_structure": "a calculated one from the Alexandria database"}, "values": {"filled_shells": {"Tl 6s": {"electrons_per_atom": 1.9, "centre_eV": -3.92, "lower_mark_eV": -5.3, "upper_mark_eV": -0.6}, "Tl 6p": {"electrons_per_atom": 0.9, "centre_eV": null, "lower_mark_eV": null, "upper_mark_eV": -1.3}, "Pa 6d": {"electrons_per_atom": 2.8, "centre_eV": null, "lower_mark_eV": null, "upper_mark_eV": -1.3}, "Pa 5f": {"electrons_per_atom": 1.7, "centre_eV": -1.21, "lower_mark_eV": -3.5, "upper_mark_eV": -0.4}, "S 3p": {"electrons_per_atom": 4.8, "centre_eV": -1.77, "lower_mark_eV": -3.4, "upper_mark_eV": -0.8}}, "shares_within_0.3_eV_of_the_valence_band_top_percent": {"S 3p": 55, "Tl 6s": 20, "Pa 5f": 19, "Sr 4d": 1, "Pa 6d": 1, "Tl 6p": 1, "the rest": 3}, "shares_within_0.3_eV_of_the_conduction_band_bottom_percent": {"Pa 5f": 90, "Tl 6p": 4, "Sr 4d": 3, "S 3p": 2, "the rest": 1}, "shares_of_the_highest_filled_state_percent": {"S 3p": 50, "Pa 5f": 28, "Tl 6s": 18, "Tl 6p": 1, "the rest": 2}, "shares_of_the_lowest_empty_state_percent": {"Pa 5f": 91, "Sr 4d": 5, "Tl 6p": 3, "the rest": 1}}, "ground_state": {"method": "r²SCAN+rVV10", "program": "our DFT code", "energy_above_hull_meV_per_atom": 0, "magnetic_order": "none"}, "notes_on_the_results": {"notes": ["Part of Tl 6p lies far down, among the s bands, which pull its lower mark down to −11.6 eV, and can pull its centre too, which comes out at −3.87 eV, so neither is given as a value.", "Part of Pa 6d lies far down, among the s bands, which pull its lower mark down to −11.8 eV, and can pull its centre too, which comes out at −4.22 eV, so neither is given as a value."]}, "run_times": {"this_property": ["Our DFT code, r²SCAN+rVV10 single point with density of states, 2 runs (12 atoms, 4×4×4 k-mesh, 648-point k-mesh for the density of states): 19 to 54 s each on 16 vCPUs (AMD EPYC).", "Of these, the runs added for the analysis of the shells (methods run: r²SCAN+rVV10) used 14 vCPU-minutes.", "Of these, the runs added for the analysis of the band edges (methods run: r²SCAN+rVV10) used 5.1 vCPU-minutes.", "A calculation may also rest on runs that weren't added for it."]}}